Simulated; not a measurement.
{"formula": "Y3IrPd2", "space_group": "Cmmm", "property": "orbital make-up of the electronic states", "method": {"name": "r²SCAN, with Löwdin's projections of the states", "program": "our DFT code", "known_error": "In our tests on 61 crystals, our DFT code and VASP agreed within 0.05 eV on a centre and 1 point on a share nine times in ten, but another choice of orbitals often changes a share by 10 to 60% of itself, and typically moves a centre by 0.1 eV, or by 0.3 for an early metal's d and 0.7 for a metal's p."}, "notes": ["Our DFT code projects the states on free atoms' orbitals, made orthogonal by Löwdin's method, and our own script averages over energy, so counts and shares are approximate.", "A shell's centre is the mean energy of the middle 80% of its filled states, over all its element's atoms, and its marks are the means around their 10% and 90% points. Its count includes its share of the bonds, so a formally empty shell has one too.", "Energies are from the Fermi level, and states are counted down to −12 eV, or −17 for Y 4d. A shell may have gaps between its marks, so its centre is a mean and needn't be a level. Weight in a distant band can pull a mark far out, and the centre too.", "Densities of states are of both spins, and are converged to about 5%, except beside narrow peaks and in dips. Those at the Fermi level are averaged over about 0.1 eV, so beside a steep edge they take in its tail.", "The rest of the states lies in shells that aren't named, such as most elements' outer s, or in no orbital, as between the atoms. Most metals' empty p shells aren't projected on, so their neighbours' counts and shares take in part of that weight.", "The d shell of Y is wide enough to take in part of the neighbours' states, so its weight in the filled states and at the Fermi level can be too high.", "These states are calculated without spin–orbit coupling, which would split Ir 5d."], "values": {"filled_shells": {"Y 4d": {"electrons_per_atom": 2.0, "centre_eV": -2.67, "lower_mark_eV": -4.3, "upper_mark_eV": -0.5}, "Ir 5d": {"electrons_per_atom": 8.1, "centre_eV": -2.62, "lower_mark_eV": -3.8, "upper_mark_eV": -1.5}, "Pd 4d": {"electrons_per_atom": 9.3, "centre_eV": -3.39, "lower_mark_eV": -4.1, "upper_mark_eV": -2.3}}, "states_at_the_fermi_level_per_eV_per_atom": 0.51, "mean_states_per_eV_per_atom_in_ranges_from_the_fermi_level": {"−1.5 to 0 eV": 0.44, "−0.3 to 0 eV": 0.51, "0 to 0.3 eV": 0.54, "0 to 1.5 eV": 0.72}, "shares_at_the_fermi_level_percent": {"Y 4d": 51, "Ir 5d": 13, "Pd 4d": 11, "the rest": 25}, "states_at_the_fermi_level_per_eV_per_atom_of_its_element": {"Y 4d": 0.52, "Ir 5d": 0.39, "Pd 4d": 0.17}}, "structure": {"cell": {"a": 4.898, "b": 14.696, "c": 6.968}, "sites": [["Y", "4k", 0, 0, 0.2446], ["Y", "8n", 0, 0.3311, 0.2419], ["Ir", "4i", 0, 0.1643, 0], ["Pd", "2b", 0.5, 0, 0], ["Pd", "2c", 0.5, 0, 0.5], ["Pd", "4j", 0, 0.1673, 0.5]], "relaxed_in": "r²SCAN", "starting_structure": "a calculated one from the Alexandria database"}, "ground_state": {"method": "r²SCAN", "program": "our DFT code", "energy_above_hull_meV_per_atom": 18, "magnetic_order": "none"}, "notes_on_the_results": {"notes": ["Within 1.5 eV of the Fermi level the density of states, per eV and atom and averaged over about 0.1 eV, is highest (1.00) at the upper end of that range. Within 1.5 eV of the Fermi level it is lowest (0.28) at −0.75 eV."]}, "run_times": {"this_property": ["Our DFT code, r²SCAN single point with density of states (12 atoms, 320 k-points, 1,960-point k-mesh for the density of states): 63 s on 16 vCPUs (AMD EPYC)."]}}